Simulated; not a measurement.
{"formula": "YSc4", "space_group": "I4/mmm", "property": "relaxed structure and formation energy", "method": {"name": "r²SCAN", "program": "dft", "known_error": "On alloys and other crystals with few anions or none in our tests, it missed measured formation enthalpies by 0.05 eV per atom and volumes by 1.5% on average. Its competing phases and elements may have used any of our builds. Put on one zero, their energies agreed within 0.13 meV per atom in nine of ten, but about one magnetic run in fifty ended in another state."}, "notes": ["A learned potential took the relaxation's first steps, and DFT finished it. No distortion of lower symmetry was looked for, except any that an order of spins or orbitals brings, so the crystal may be unstable against one.", "The hull is built from a list of measured and predicted phases of these elements, in the same method. Most of those were relaxed by a learned potential and then loosely by DFT, which in a few left the potential's cell as it was.", "In our tests the cohesive energies of 22 transition metals missed by 0.4 eV per atom on average, and a compound carries its elements' errors in proportion.", "The states at the Fermi level are averaged over about 0.1 eV.", "A label such as Sc1 counts that element's sites, in the structure's order.", "The formation energy is relative to hcp Y (ferromagnetic in r²SCAN, unlike the real metal; the moments lower that metal by about 40 meV per Y atom) and hcp Sc (ferromagnetic in r²SCAN, unlike the real metal; the moments lower that metal by about 40 meV per Sc atom).", "Our list of phases has no other structure of this formula, so none was compared.", "r²SCAN can give a metal moments that are too large, or that the real one lacks, and can choose the wrong order."], "caution": "Some of these results are doubtful; see the notes after them.", "structure": {"cell": {"a": 3.439, "c": 22.798}, "sites": [["Y", "2a", 0, 0, 0], ["Sc", "4e", 0, 0, 0.2033], ["Sc", "4e", 0, 0, 0.3926]], "relaxed_in": "r²SCAN", "before_relaxation": {"source": "a calculated one from the Alexandria database", "space_group": "I4/mmm", "cell": {"a": 3.333, "c": 23.382}, "sites": [["Y", "2a", 0, 0, 0], ["Sc", "4e", 0, 0, 0.2018], ["Sc", "4e", 0, 0, 0.3942]]}}, "values": {"formation_energy_eV_per_atom": 0.079, "energy_above_hull_meV_per_atom": 79, "cohesive_energy_eV_per_atom": 3.97, "band_gap_eV": 0.0, "states_at_fermi_level_per_eV_per_atom": 1.11, "unenhanced_sommerfeld_coefficient_mJ_per_K2_per_mol_of_atoms": 2.61, "density_g_per_cm3": 3.31, "volume_Å3_per_atom": 26.97, "magnetic_order": "ferrimagnetic", "kind_of_order_is_decided_in_this_method": true, "net_moment_μB_per_formula_unit": 1.02, "dimensions_of_bonding": 3, "is_polar": false, "nearest_neighbours_Å": {"Sc–Sc": 3.23, "Y–Y": 3.44}, "neighbours": {"Y": "4 Y at 3.44 Å and 8 Sc at 3.45 Å [cuboctahedron]", "Sc1": "12 Sc (4 at 3.23, 4 at 3.27 and 4 at 3.44 Å) [cuboctahedron]", "Sc2": "8 Sc (4 at 3.27 and 4 at 3.44 Å) and 4 Y at 3.45 Å [cuboctahedron]"}, "lowest_mixture_of_other_formulas": [{"formula": "Sc", "share_of_atoms": 0.8}, {"formula": "Y", "share_of_atoms": 0.2}], "energy_above_that_mixture_meV_per_atom": 79}, "notes_on_the_results": {"notes": ["In its magnetic order, a distortion shifts atoms by up to 0.03 Å, which is averaged out in the structure that is given."]}, "run_times": {"relaxation_and_ground_state": ["The learned potential PET-MAD, first guess at the structure, which DFT may not use (5 atoms): 15 s on 4 vCPUs (Intel Xeon).", "r²SCAN single point, 26 runs: from 9 s (5 atoms, 324 k-points, light settings) to 40 s (5 atoms, 675 k-points, spin-polarised) on 4 vCPUs, summing to 11 min.", "r²SCAN single point, 9 runs (spin-polarised, light settings): from 7 s (10 atoms, 200 k-points) to 19 s (20 atoms, 100 k-points) on 16 vCPUs (AMD EPYC), summing to 1.8 min.", "r²SCAN relaxation, 2 runs (5 atoms, 288 k-points, spin-polarised): 23 s (4 steps) and 45 s (5 steps) on 4 vCPUs (AMD EPYC).", "r²SCAN single point (5 atoms, 324 k-points, spin-polarised, light settings): 61 s on 4 vCPUs (AMD EPYC).", "r²SCAN single point with band energies (5 atoms, 675 k-points, bands at 157 k-points, spin-polarised): 20 s on 16 vCPUs (AMD EPYC).", "Together these used 87 vCPU-minutes."]}}